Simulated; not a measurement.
{"fragment": "SiHI2", "formula": "SiHI2", "face": "C49-TiSi₂(021)", "about": "Part of a network of reactions for the thermal atomic layer deposition of TiSi2 on itself. The slab was cut from the crystal at rev-vdW-DF2's lattice (a = 3.537, b = 13.585, c = 3.572 Å), and is 8.6 Å thick, with its lowest 56% of atoms held and Si outermost. In rev-vdW-DF2 it had the lowest surface energy, by only 0.1%, of 34 endings of 9 low-index faces that aren't polar, each in its smallest cell, at chemical potentials midway between those of the film's equilibria with its two neighbouring solids. In rev-vdW-DF2's tests of this slab with Cl, CO and an adatom, a finer k-mesh than the energies' moved an energy of adsorption by up to 0.010 eV (0.7%), a wider cell (where the site was the same) by 0.01 eV (0.8%), and more held layers by 0.04 eV (3.3%), where the percentages are of those energies' mean size. By rev-vdW-DF2's static energies this ending would take up more Si even at the film's Si-poor limit, so a lone fragment here binds to a face that would probably be partly covered. The solid TiSi2 of a cycle's reactions is the usual form, against which this one's static energy is -0.015 eV an atom in rev-vdW-DF2. The film is taken to be this form of the crystal, though it may grow in another, or be amorphous.", "method": "Plane-wave PAW DFT. rev-vdW-DF2 made the structures and vibrations, from starts that learned potentials proposed, and r²SCAN+rVV10, optB88-vdW and RPBE are single points on those structures. optB88-vdW is close kin to rev-vdW-DF2, so their agreement shows little, and RPBE has no dispersion, so it binds large fragments too weakly. A star marks what is adsorbed. Each fragment is alone in its cell on a clean face, where a film that grows is crowded and rough. Energies are electronic, with no zero-point energy unless they say so. The slab is Ti30Si60, with its lowest 50 atoms held, in a cell of 1.36 nm² by 25 Å, with a dipole correction. Its k-mesh is 2×2 shifted for structures and 3×3 for energies, which are extrapolated from a Gaussian smearing of 0.2 eV. Each energy had a search for lower electronic states. rev-vdW-DF2's also tested for a magnet, and the other methods have spin only where it found one. Free molecules and solids were relaxed in rev-vdW-DF2 too, in cells and meshes of their own, and each method has one cutoff for them and the slab. Atoms count as bonded within 1.22 times the sum of their covalent radii plus 0.1 Å, and hollows of different stacking aren't told apart. Wavenumbers are with the slab held still, so by the reduced mass the stretch of a bond to one of its atoms is too low, by up to about half where that atom is much the lighter.", "search": "The learned potential PET-MAD relaxed 112 starts, which were made by docking it at random sites. It then tried 64 changes to the lowest. Another learned potential relaxed 144 more starts. DFT relaxed 4 of the proposed structures.", "known_errors": ["Against 9 binding energies of H, O and small molecules on Ru, Rh and Ir, derived from measurements, the mean absolute error was 0.33 eV (29% of the mean size) in rev-vdW-DF2, 0.49 (43%) in r²SCAN+rVV10, 0.33 (29%) in optB88-vdW and 0.29 (25%) in RPBE. In rev-vdW-DF2, all of them were too strong. RPBE's error is mostly that of NH₃ and two alkanes, which it binds too weakly or not at all. In rev-vdW-DF2, 7 differences between them of over 0.2 eV (0.61 on average) were 25% off, and 100% had the right sign. So rev-vdW-DF2 missed our pass mark (0.2 eV and 25%, with differences under 50% off and 85% right in sign). Trends between faces are barely tested. No measured case had a halogen, a precursor or a large ligand, or was on Mo or a compound.", "A random 75 early fragments were searched again, about three times as hard and from another seed. In rev-vdW-DF2 that found a state over 0.1 eV lower (3% of a mean formation energy) in 6 of them, by at most 0.8 eV. The larger ones among them had had about 50 to 65 starts on PET-MAD, where later ones have 112."], "first_starts_that_became_something_else_on_PET-MAD": {"SiH* + 2 I*": 25, "SiHI* + I*": 25, "SiI* + H* + I*": 13, "SiI2* + H*": 4}, "formation_energy_eV": {"reaction": "2 HI(g) + SiH4(g) → SiHI2* + 2.5 H2(g)", "rev-vdW-DF2": -2.74, "r²SCAN+rVV10": -2.74, "optB88-vdW": -2.65, "RPBE": -1.15, "range": "1.59 eV, 69% of their mean size (0.09 eV without RPBE)", "signs": "agree"}, "in_rev-vdW-DF2": {"bonded": "I to 1 Si and 2 Ti; Si to 1 Si and 1 Ti; I to 1 Si and 1 Ti", "bonds_to_the_slab_Å": {"I1–Ti(s)": [2.8, 3.03], "I1–Si(s)": [2.94], "Si2–Si(s)": [2.34], "Si2–Ti(s)": [2.54], "I4–Si(s)": [2.65], "I4–Ti(s)": [3.0]}, "own_bonds_Å": {"I1–Si2": 2.94, "Si2–H3": 1.5, "Si2–I4": 2.83}, "bader_charge_e": -0.71, "bader_charges_e": {"I1": -0.39, "Si2": 0.68, "H3": -0.62, "I4": -0.38}, "work_function_eV": {"clean": 4.95, "with_it": 4.46}, "d_band_centre_of_the_bonded_atoms_when_clean_eV": 1.01, "largest_move_of_a_slab_atom_Å": 1.23, "wavenumbers_cm-1": "55 57 68 80 99 103 158 209 290 464 674 2097", "poses_and_their_eV_above_it_on_the_structures_mesh": [["I to 1 Si and 2 Ti; Si to 1 Si and 1 Ti; I to 1 Si and 1 Ti", 0.0], ["Si to 1 Si and 1 Ti; H to 1 Ti", 0.25], ["Si to 1 Si", 0.38]], "structure_Å": "I1 0.00 0.00 1.31; Si2 -2.83 0.81 1.18; H3 -2.74 0.55 2.66; I4 -5.05 2.51 1.64; Ti(s) 1.06 -1.11 -1.04; Ti(s) -1.56 1.25 -0.97; Si(s) 1.64 2.24 0.33; Si(s) -3.47 -0.92 -0.25; Ti(s) -4.23 3.58 -1.04; Si(s) -6.01 1.52 -0.62"}, "doubts": ["Some of these results are doubtful; see the notes after them."], "notes_on_the_results": {"doubts": ["It moves an atom of the slab by 1.23 Å, so it doesn't simply lie on the face as that was cut.", "In DFT 1 of its 4 starts didn't stay whole, and the lowest of those became SiHI* + I*, so this minimum may be a high and short-lived one, whose energy is no guide to how strongly the face binds it."]}, "run_times": ["a search for a fragment's poses with the learned potential PET-MAD (94 atoms): 778 s on 16 vCPUs (Intel Xeon).", "relaxations with a learned potential, and not DFT (94 atoms): 13 s on one shared H100.", "rev-vdW-DF2 relaxation of a slab, 5 runs (90 to 94 atoms): 52 to 301 s each on 16 vCPUs (AMD EPYC, Intel Xeon).", "rev-vdW-DF2 single point on a slab, with a search for lower electronic states, 3 runs (90 to 94 atoms): 31 to 850 s each on 16 vCPUs (AMD EPYC, Intel Xeon).", "r²SCAN+rVV10 single point on a slab, with a search for lower electronic states, 2 runs (90 to 94 atoms): 119 to 508 s each on 16 vCPUs (AMD EPYC, Intel Xeon).", "optB88-vdW single point on a slab, with a search for lower electronic states, 2 runs (90 to 94 atoms): 33 to 43 s each on 16 vCPUs (AMD EPYC).", "RPBE single point on a slab, with a search for lower electronic states, 2 runs (90 to 94 atoms): 44 to 137 s each on 16 vCPUs (AMD EPYC, Intel Xeon).", "rev-vdW-DF2 force constants of an adsorbate by finite differences in the DFT code (94 atoms): 535 s on 16 vCPUs (AMD EPYC)."]}